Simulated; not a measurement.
{"formula": "Pt3Cu2Ga", "space_group": "Cmmm", "property": "Bader charges", "method": {"name": "r²SCAN, with Bader's analysis of the density", "program": "our DFT code", "known_error": "In our tests on over 100 crystals, our DFT code's and VASP's mean charges of an element differed by 0.01 e in the median, and by about 0.3 e at most, in perchlorates, where our DFT code's match a calculation with all the electrons."}, "notes": ["A Bader charge is not an oxidation state: in a salt it's usually smaller, and in an alloy it also counts how the atoms share the space.", "Our own script averages the atoms' charges, and gives any maximum of the density on a bond between two like atoms of a non-metal or metalloid to those atoms.", "Electrons between the atoms, as in an electride, count as an atom's unless the density has a maximum there.", "The values leave out spin–orbit coupling."], "structure": {"cell": {"a": 3.986, "b": 11.99, "c": 6.918}, "sites": [["Pt", "4k", 0, 0, 0.2433], ["Pt", "8n", 0, 0.3322, 0.256], ["Cu", "2b", 0.5, 0, 0], ["Cu", "2c", 0.5, 0, 0.5], ["Cu", "4i", 0, 0.1691, 0], ["Ga", "4j", 0, 0.1571, 0.5]], "relaxed_in": "r²SCAN", "starting_structure": "a calculated one from the Alexandria database"}, "values": {"mean_charges_e": {"Pt": -0.56, "Cu": 0.38, "Ga": 0.93}, "mean_basin_volumes_Å3": {"Pt": 17.4, "Cu": 10.2, "Ga": 10.0}}, "ground_state": {"method": "r²SCAN", "program": "our DFT code", "energy_above_hull_meV_per_atom": 12, "magnetic_order": "none"}, "notes_on_the_results": {"notes": ["The remaining notes are on the crystal's structure and ground state.", "The crystal lies 12 meV per atom above another structure of this formula, one from our own calculations in space group C2/m."]}, "run_times": {"this_property": ["Our DFT code, r²SCAN single point with Bader charges (12 atoms, 540 k-points): 2.1 min on 4 vCPUs (Intel Xeon)."]}}